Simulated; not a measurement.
{"formula": "ScTa2C3", "space_group": "Immm", "property": "Bader charges", "method": {"name": "r²SCAN, with Bader's analysis of the density", "program": "our DFT code", "known_error": "In our tests on over 100 crystals, our DFT code's and VASP's mean charges of an element differed by 0.01 e in the median, and by about 0.3 e at most, in perchlorates, where our DFT code's match a calculation with all the electrons."}, "notes": ["A Bader charge is not an oxidation state: in a salt it's usually smaller, and in an alloy it also counts how the atoms share the space.", "Our own script averages the atoms' charges, and gives any maximum of the density on a bond between two like atoms of a non-metal or metalloid to those atoms.", "Electrons between the atoms, as in an electride, count as an atom's unless the density has a maximum there.", "The values leave out spin–orbit coupling."], "values": {"mean_charges_e": {"Sc": 1.71, "Ta": 2.07, "C": -1.95}, "mean_basin_volumes_Å3": {"Sc": 8.5, "Ta": 10.9, "C": 12.7}}, "structure": {"cell": {"a": 3.18, "b": 4.484, "c": 9.579}, "sites": [["Sc", "2a", 0, 0, 0], ["Ta", "4i", 0, 0, 0.335], ["C", "2d", 0.5, 0, 0.5], ["C", "4j", 0.5, 0, 0.1725]], "relaxed_in": "r²SCAN", "starting_structure": "a calculated one from the Alexandria database"}, "ground_state": {"method": "r²SCAN", "program": "our DFT code", "energy_above_hull_meV_per_atom": 0, "magnetic_order": "none"}, "run_times": {"this_property": ["Our DFT code, r²SCAN single point with Bader charges (6 atoms, 1,296 k-points): 17 s on 4 vCPUs (AMD EPYC)."]}}